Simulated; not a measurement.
{"formula": "MnHf(AsO4)2", "space_group": "I-4m2", "property": "magnetic ordering temperature, exchange couplings and magnons", "method": {"name": "r²SCAN+U (U = 1.7 eV on Mn) fit to collinear orders' energies, with a classical Monte Carlo", "program": "The DFT code and UppASD 6.0.2", "known_error": "On oxides and fluorides with a U it was mostly too low, and came within a quarter of the measured ordering temperature for 7 of 9 in our first test but only 1 of 11 in a second, where it gave 0.1 to 2 times the measured one, and it was far too high for a ferromagnetic iodide."}, "notes": ["The couplings are from the energies of collinear orders, with the relaxed crystal held. 6 runs were made, in cells of up to 24 atoms. The k-meshes have 32 to 36 points.", "They are fitted to E = −Σ J e·e over pairs of unit vectors, so a positive J favours parallel spins. There are 3 couplings, out to 6.8 Å, which take in those of longer bonds. They have as many terms as there are energies, so nothing tests the fit.", "The magnons are from linear spin-wave theory without anisotropy.", "The Curie–Weiss temperature is much rougher than an ordering temperature, and can have the wrong sign where couplings compete.", "A coupling's neighbours are the number of such pairs that an atom of its first site has, on average.", "With the same couplings, quantum spins S would have mean-field and Curie–Weiss temperatures (S + 1)/S times as large as these classical ones.", "With a U the couplings and magnons may still be too strong. Classical spins order too low, which can hide that in the temperature.", "The values leave out spin–orbit coupling.", "The remaining notes are on the crystal's structure and ground state.", "In our tests on oxides of divalent Mn or Ni, the gap in r²SCAN with a U was mostly too narrow, by up to 1.8 eV.", "r²SCAN+U can choose the wrong magnetic order, or give one to a crystal that really has none."], "structure": {"cell": {"a": 6.764, "c": 6.135}, "sites": [["Mn", "2a", 0, 0, 0], ["Hf", "2c", 0, 0.5, 0.25], ["As", "2b", 0, 0, 0.5], ["As", "2d", 0, 0.5, 0.75], ["O", "8i", 0.192, 0, 0.6741], ["O", "8i", 0.3174, 0, 0.0615]], "relaxed_in": "r²SCAN+U (U = 1.7 eV on Mn)", "starting_structure": "a calculated one from the Alexandria database"}, "values": {"neel_temperature_K": 8.4, "mean_field_temperature_K": 16, "curie_weiss_temperature_K": -20, "model_keeps_the_order": true, "magnon_bandwidth_meV": 1.8, "fastest_magnon_speed_km_per_s": 1.3, "slowest_magnon_speed_km_per_s": 0.18, "mean_spins_with_what_they_induce_μB": {"Mn": 5.0}, "chief_couplings": [{"pair": "Mn–Mn", "distance_Å": 5.68, "neighbours": 8, "spins": "half opposed", "J_meV": -0.14}, {"pair": "Mn–Mn", "distance_Å": 6.14, "neighbours": 2, "spins": "parallel", "J_meV": 0.03}, {"pair": "Mn–Mn", "distance_Å": 6.76, "neighbours": 4, "spins": "opposed", "J_meV": -0.99}]}, "ground_state": {"method": "r²SCAN+U", "program": "dft", "energy_above_hull_meV_per_atom": 6, "magnetic_order": "antiferromagnetic"}, "notes_on_the_results": {"notes": ["All of one atom's couplings add up to: Mn +4.02 meV. In such a sum each counts as positive where it favours this order. In the model, parallel spins lie 4.5 meV per spin above this order, with the structure held.", "In the model this order is stable against every small turn, so no spiral, canting or other order lies lower."]}, "run_times": {"this_property": ["r²SCAN+U single point, 6 runs (24 atoms, spin-polarised): from 24 s to 38 s (both of those: 32 k-points) on 4 vCPUs (AMD EPYC), summing to 2.9 min.", "UppASD, classical Heisenberg Monte Carlo temperature scan with the model's ground state and spin waves (2 spins and 14 couplings per cell, supercells of some thousands of spins): 18 s on 16 vCPUs (AMD EPYC).", "Together these used 17 vCPU-minutes."]}}